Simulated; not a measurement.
{"formula": "K3TcO3", "space_group": "Cmcm", "property": "a calculation that gave no result", "of": {"calculation": "magnetocrystalline anisotropy", "settings": {"functional": "r2SCAN", "self-consistent": false}}, "method": {"name": "magnetocrystalline anisotropy, for the crystal as relaxed in r²SCAN", "program": "dft"}, "notes": ["The remaining notes are on the crystal's structure and ground state.", "r²SCAN can choose the wrong magnetic order, or give one to a crystal that really has none."], "caution": "The crystal's structure or ground state is in some doubt; see the notes after the results.", "structure": {"cell": {"a": 9.07, "b": 11.252, "c": 5.582}, "sites": [["K", "4c", 0, 0.1062, 0.25], ["K", "8g", 0.2033, 0.3882, 0.25], ["Tc", "4c", 0, 0.7027, 0.25], ["O", "4c", 0, 0.8662, 0.25], ["O", "8g", 0.1784, 0.6263, 0.25]], "relaxed_in": "r²SCAN", "starting_structure": "a calculated one from the Alexandria database"}, "ground_state": {"method": "r²SCAN", "program": "dft", "energy_above_hull_meV_per_atom": 0, "magnetic_order": "antiferromagnetic"}, "notes_on_the_results": {"notes": ["The anisotropy is not settled, since second variation couldn't be solved, and self-consistent runs alone aren't made for an order of so low a symmetry. The finest k-mesh has 36 points, with a smearing of 0.05 eV.", "The remaining notes are on the crystal's structure and ground state.", "The crystal's relaxation began in space group P2_1/m with 14 atoms in the primitive cell, and ended within 0.03 Å of the higher symmetry of space group Cmcm.", "Learned potentials relaxed some other structures of this formula and put them higher, and DFT didn't calculate them, so one may still be lower.", "Without a U, the gap in r²SCAN of a compound with moments on an open d shell can be several times too narrow."]}, "run_times": {"this_calculation": ["r²SCAN single point with force-theorem magnetic anisotropy, stopped by an error (14 atoms, 36 k-points, spin-polarised): 63 s on 16 vCPUs (Intel Xeon).", "r²SCAN single point (14 atoms, 36 k-points, spin-polarised): 68 s on 4 vCPUs (Intel Xeon).", "pymatgen, Ewald sums of magnetic dipoles: 2 s on 4 vCPUs (AMD EPYC).", "Together these used 21 vCPU-minutes."]}}